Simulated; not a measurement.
{"formula": "C22H18Cu4I4N4S2", "space_group": "P-1", "property": "relaxed structure and formation energy", "method": {"name": "r²SCAN+rVV10", "program": "dft", "known_error": "On molecular and organic crystals with hydrogen in our tests, none with a Hubbard U, it put 14 formation energies 0.1 eV per atom below their measured enthalpies, and made volumes 5% too small, on average. Its competing phases and elements may have used any of our builds. Put on one zero, their energies agreed within 0.13 meV per atom in nine of ten, but about one magnetic run in fifty ended in another state."}, "notes": ["The values with spin–orbit coupling rest on a further run, with no atom moved. All the others leave it out.", "The hull is built from a list of measured and predicted phases of these elements, in the same method. Most of those were relaxed by a learned potential and then loosely by DFT, which in a few left the potential's cell as it was.", "In our tests the cohesive energies of 22 transition metals missed by 0.4 eV per atom on average, and a compound carries its elements' errors in proportion.", "The formation energy leaves out zero-point energy, which matters with so much hydrogen.", "An organic compound can lie far above the hull and still keep, since its bonds change only over high barriers.", "The groups are judged by their atoms' distances, and leave out bonds to metals.", "A label such as N1 counts that element's sites, in the structure's order.", "Our list of phases has no other structure of this formula, so none was compared.", "r²SCAN binds monovalent Cu in halides too weakly against divalent Cu and the metal, by 0.3 to 0.5 eV for each Cu atom in our tests against measurement. So it makes the real CuCl, CuBr and CuI unstable, and halides with less Cu too stable.", "r²SCAN+rVV10 puts Cu's and Ag's filled d levels too high, so such a compound's gap is typically 0.6 to 1.1 eV too narrow, and can close."], "structure": {"cell": {"a": 7.487, "b": 8.33, "c": 11.498, "alpha": 94.72, "beta": 103.22, "gamma": 92.93}, "sites": [["N", "2i", 0.1047, 0.3233, 0.1758], ["N", "2i", 0.3898, 0.482, 0.2207], ["H", "2i", 0.0572, 0.6482, 0.7023], ["H", "2i", 0.0519, 0.2078, 0.5886], ["H", "2i", 0.0973, 0.0484, 0.4056], ["H", "2i", 0.1577, 0.559, 0.4343], ["H", "2i", 0.3046, 0.394, 0.7114], ["H", "2i", 0.3523, 0.7418, 0.5279], ["H", "2i", 0.398, 0.0734, 0.3516], ["H", "2i", 0.3906, 0.601, 0.9045], ["H", "2i", 0.4411, 0.6525, 0.0623], ["Cu", "2i", 0.0345, 0.8806, 0.9146], ["Cu", "2i", 0.3546, 0.0414, 0.0329], ["C", "2i", 0.071, 0.3935, 0.2773], ["C", "2i", 0.1818, 0.2201, 0.5622], ["C", "2i", 0.1914, 0.5085, 0.3531], ["C", "2i", 0.2079, 0.1294, 0.461], ["C", "2i", 0.2631, 0.3797, 0.1513], ["C", "2i", 0.323, 0.325, 0.6315], ["C", "2i", 0.3589, 0.5476, 0.3243], ["C", "2i", 0.3764, 0.1444, 0.4297], ["C", "2i", 0.4824, 0.7502, 0.5017], ["C", "2i", 0.4869, 0.5875, 0.9892], ["C", "2i", 0.493, 0.3415, 0.6003], ["S", "2i", 0.2962, 0.3049, 0.0103], ["I", "2i", 0.1623, 0.8682, 0.1458], ["I", "2i", 0.3167, 0.9276, 0.8078]], "relaxed_in": "r²SCAN+rVV10", "before_relaxation": {"source": "a measured one from the Crystallography Open Database", "space_group": "P-1", "cell": {"a": 7.663, "b": 8.355, "c": 11.668, "alpha": 95.2, "beta": 102.55, "gamma": 93.44}, "sites": [["N", "2i", 0.1064, 0.3343, 0.1765], ["N", "2i", 0.3882, 0.4914, 0.2207], ["H", "2i", 0.0344, 0.6236, 0.704], ["H", "2i", 0.0794, 0.1986, 0.5824], ["H", "2i", 0.1221, 0.0607, 0.4132], ["H", "2i", 0.1693, 0.5622, 0.4232], ["H", "2i", 0.3185, 0.3715, 0.7048], ["H", "2i", 0.3761, 0.7389, 0.5273], ["H", "2i", 0.3927, 0.092, 0.3586], ["H", "2i", 0.4082, 0.5911, 0.9116], ["H", "2i", 0.4404, 0.6435, 0.0491], ["Cu", "2i", 0.0414, 0.8694, 0.9121], ["Cu", "2i", 0.358, 0.0427, 0.0383], ["C", "2i", 0.0755, 0.4043, 0.2766], ["C", "2i", 0.1905, 0.2112, 0.5612], ["C", "2i", 0.1957, 0.5153, 0.3533], ["C", "2i", 0.2159, 0.1304, 0.4611], ["C", "2i", 0.2616, 0.3883, 0.1525], ["C", "2i", 0.3341, 0.316, 0.6344], ["C", "2i", 0.3573, 0.5552, 0.3233], ["C", "2i", 0.3772, 0.149, 0.4285], ["C", "2i", 0.4853, 0.7507, 0.5035], ["C", "2i", 0.491, 0.5873, 0.988], ["C", "2i", 0.4961, 0.3349, 0.601], ["S", "2i", 0.2951, 0.3111, 0.0135], ["I", "2i", 0.1542, 0.8751, 0.1417], ["I", "2i", 0.3199, 0.9257, 0.813]]}}, "values": {"formation_energy_eV_per_atom": -0.021, "energy_above_hull_meV_per_atom": 238, "cohesive_energy_eV_per_atom": 4.82, "band_gap_eV": 1.23, "gap_is_direct": false, "least_direct_gap_eV": 1.3, "density_g_per_cm3": 2.79, "volume_Å3_per_atom": 12.85, "magnetic_order": "none", "formation_energy_with_spin_orbit_eV_per_atom": -0.019, "band_gap_with_spin_orbit_eV": 1.18, "least_direct_gap_with_spin_orbit_eV": 1.26, "covalent_groups_of_non_metals_per_formula_unit": {"C22H18N4S2": 1}, "dimensions_of_bonding": 2, "is_polar": false, "nearest_neighbours_Å": {"H–C": 1.08, "N–C": 1.31, "C–C": 1.38, "C–S": 1.76, "N–Cu": 2.02, "Cu–S": 2.28, "Cu–I": 2.61}, "neighbours": {"N1": "2 C at 1.34 and 1.35 Å (114° apart) and 1 Cu at 2.02 Å", "N2": "2 C at 1.31 and 1.34 Å (119° apart)", "H1, H2, H3, H4, H5, H6, H7, H8 and H9": "1 C at 1.08 to 1.09 Å", "Cu1": "1 N at 2.02 Å, 3 I (1 at 2.62, 1 at 2.67 and 1 at 2.70 Å) and 2 Cu at 2.70 and 2.83 Å [CuNI₃ tetrahedron, angles 102 to 116°]", "Cu2": "1 S at 2.28 Å, 2 Cu at 2.57 and 2.70 Å and 3 I (1 at 2.61, 1 at 2.63 and 1 at 2.70 Å) [CuSI₃ tetrahedron, angles 100 to 122°]", "C1": "1 H at 1.09 Å, 1 N at 1.34 Å and 1 C at 1.38 Å (N–C–C 123°)", "C2, C3, C4, C6, C8 and C9": "1 H at 1.08 to 1.09 Å and 2 C at 1.38 to 1.40 Å (C–C–C 118 to 121°)", "C5": "2 N at 1.31 and 1.35 Å (127° apart) and 1 S at 1.76 Å", "C7": "1 N at 1.34 Å and 2 C at 1.40 and 1.47 Å", "C10": "2 H at 1.09 Å (109° apart), 1 C at 1.51 Å and 1 S at 1.81 Å (C–C–S 111°)", "C11": "3 C (2 at 1.40 and 1 at 1.47 Å)", "S": "2 C at 1.76 and 1.81 Å (101° apart) and 1 Cu at 2.28 Å", "I1": "3 Cu (1 at 2.61, 1 at 2.62 and 1 at 2.67 Å)", "I2": "3 Cu (1 at 2.63 and 2 at 2.70 Å)"}, "shortest_distances_of_other_pairs_Å": {"Cu–C": 2.95}, "lowest_mixture_of_other_formulas": [{"formula": "NH4I", "space_group": "P4/nmm", "share_of_atoms": 0.444, "formation_energy_eV_per_atom": -0.499, "structure_is_from": "the Materials Project"}, {"formula": "C", "share_of_atoms": 0.398}, {"formula": "Cu3S2", "space_group": "P-42_1m", "share_of_atoms": 0.093, "formation_energy_eV_per_atom": -0.267, "structure_is_by_analogy": true}, {"formula": "CH4", "space_group": "I-43m", "share_of_atoms": 0.046, "formation_energy_eV_per_atom": -0.258, "structure_is_from": "the Materials Project"}, {"formula": "Cu", "share_of_atoms": 0.018}], "energy_above_that_mixture_meV_per_atom": 238}, "measured": ["Measured at 223 K: a = 7.663 Å, b = 8.355 Å, c = 11.668 Å, α = 95.20°, β = 102.55° and γ = 93.44° (Yang et al., CrystEngComm, 2012; COD 7207446). The relaxed volume is 4.1% smaller. In the measured cell, the relaxed fractional coordinates put every atom but H within 0.12 Å of its measured place, and every H within 0.27 Å. A measured place of H is often rough, above all where it was found with X-rays, which hardly see H and put it too near the atom that it is bonded to."], "notes_on_the_results": {"notes": ["DFT reaches this structure both by itself and after a learned potential has taken the relaxation's first steps. No distortion of lower symmetry was looked for, except any that an order of spins or orbitals brings, so the crystal may be unstable against one.", "Through its 1 N and 3 I, Cu1 shares edges with 2 Cu, and corners with 2 Cu (Cu–I–Cu 75 to 112°). Through its 1 S and 3 I, Cu2 shares edges with 2 Cu, and corners with 2 Cu (Cu–I–Cu 75 to 112°). That count leaves out C.", "The strongest bonds, judged by their lengths, form layers, and the shortest contact between those is H–H at 2.37 Å. Between atoms other than H it is C–C at 3.22 Å.", "The formation energy is relative to N₂ molecules, H₂ molecules, fcc Cu, graphite, orthorhombic S₈ and solid I₂.", "No moments survive from a start with parallel spins.", "The band gap is indirect, from the zone-boundary point k = (0, 0.5, −0.5) to the zone-boundary point k = (0.5, 0, 0). The least direct gap lies at a point near k = (0, 0.27, −0.27). Here k is in the reciprocal axes of the conventional cell."]}, "run_times": {"relaxation_and_ground_state": ["The learned potential PET-MAD, first guess at the structure, which DFT may not use (54 atoms): 40 s on 4 vCPUs (AMD EPYC).", "r²SCAN+rVV10 single point, 3 runs (54 atoms, 12 k-points): from 10 s to 16 s (spin-polarised) on 16 vCPUs (AMD EPYC), summing to 40 s.", "r²SCAN+rVV10 relaxation, 4 runs (54 atoms): from 14 s (12 k-points, 7 steps) to 52 s (72 k-points, 2 steps) on 16 vCPUs (AMD EPYC), summing to 2.2 min.", "r²SCAN+rVV10 single point with band energies, 2 runs (54 atoms, 12 k-points): 33 s (bands at 67 k-points) and 48 s (bands at 96 k-points) on 16 vCPUs (AMD EPYC).", "r²SCAN+rVV10+SOC single point with band energies (54 atoms, 12 k-points, bands at 13 k-points): 36 s on 16 vCPUs (AMD EPYC).", "Together these used 79 vCPU-minutes."]}}